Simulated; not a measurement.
{"formula": "Ag3MnCr2Se6", "space_group": "C2/m", "property": "electric field gradients and quadrupole couplings", "method": {"name": "r²SCAN", "program": "dft", "known_error": "In our tests on 74 crystals, none a known magnet or with a U, 83 quadrupole couplings lay typically 10% from the measured ones, but small ones can be far off, and in four salts with nearly degenerate d orbitals Fe's Mössbauer splittings were mostly 1.6 to 3 times too large."}, "notes": ["The gradients are for atoms at rest. Vzz is the tensor's principal value of largest size. A coupling is the size of eQVzz/h, for the isotope's tabulated quadrupole moment Q (Stone, IAEA, INDC(NDS)-0833, 2021). A site's number counts its element's sites in the structure's order.", "The gradients are those of the magnetic state, whose order, uneven filling of the orbitals or slight distortion can give a site a gradient or an asymmetry that the structure's symmetry forbids. Where it makes a site's atoms differ, the largest is given. An NQR line leaves out the hyperfine field of that order, which would split it.", "The remaining notes are on the crystal's structure and ground state.", "Without a U, r²SCAN can turn an insulating sulfide or selenide with moments into a metal, as r²SCAN did GaV₄S₈ in our tests, though most such metals had no gap in HSE06 either.", "r²SCAN can give a metal moments that are too large, or that the real one lacks, and can choose the wrong order."], "caution": "Some of these results are doubtful; see the notes after them.", "values": {"sites": {"Ag1": {"Vzz_1e21_V_per_m2": -2.12, "asymmetry": 0.1}, "Ag2": {"Vzz_1e21_V_per_m2": -1.48, "asymmetry": 0.42}, "Mn": {"Vzz_1e21_V_per_m2": 0.62, "asymmetry": 0.36, "Vzz_axis": "at 57° to its shortest bond (to Se)", "isotope": "55Mn", "quadrupole_coupling_size_MHz": 4.95, "highest_NQR_line_MHz": 1.45}, "Cr": {"Vzz_1e21_V_per_m2": 0.41, "asymmetry": 0.84, "isotope": "53Cr", "quadrupole_coupling_size_MHz": 1.48, "highest_NQR_line_MHz": 0.82}, "Se1": {"Vzz_1e21_V_per_m2": 2.69, "asymmetry": 0.49}, "Se2": {"Vzz_1e21_V_per_m2": 4.11, "asymmetry": 0.27}}}, "structure": {"cell": {"a": 6.491, "b": 11.236, "c": 6.931, "beta": 108.56}, "sites": [["Ag", "2a", 0, 0, 0], ["Ag", "4g", 0, 0.3309, 0], ["Mn", "2d", 0, 0.5, 0.5], ["Cr", "4h", 0, 0.1663, 0.5], ["Se", "4i", 0.2328, 0, 0.7199], ["Se", "8j", 0.242, 0.3305, 0.7142]], "relaxed_in": "r²SCAN", "starting_structure": "a calculated one from the Alexandria database"}, "ground_state": {"method": "r²SCAN", "program": "dft", "energy_above_hull_meV_per_atom": 45, "magnetic_order": "ferromagnetic"}, "notes_on_the_results": {"notes": ["At Mn, a coarser mesh of k-points changes the gradient by 10%.", "By Löwdin's projections, Mn's d orbitals hold 5.35 electrons, and dxy + dx²−y² − (dxz + dyz)/2 − dz² is +0.02, with z along the axis of Vzz. These counts move charge from anions to cations, so they compare only between sites with like neighbours, and to about 0.03 electron. A positive imbalance makes Vzz more positive, but uneven p orbitals, which aren't counted, often outweigh it.", "At Ag1, Ag2, Cr, Se1 and Se2, a coarser mesh of k-points may change the gradient by up to a quarter, or by 0.04 × 10²¹ V/m² where it is small.", "Where the asymmetry is near 1, Vzz's sign and axis say little."]}, "run_times": {"this_property": ["r²SCAN single point with electric field gradients, 2 runs (12 atoms, spin-polarised): 94 s (768 k-points) and 1.8 min (448 k-points) on 16 vCPUs.", "r²SCAN single point (12 atoms, 450 k-points, spin-polarised): 83 s on 16 vCPUs (AMD EPYC).", "Together these used 76 vCPU-minutes."]}}